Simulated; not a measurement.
{"formula": "YMg3Ni8", "space_group": "R3m", "property": "Bader charges", "method": {"name": "r²SCAN, with Bader's analysis of the density", "program": "our DFT code", "known_error": "In our tests on over 100 crystals, our DFT code's and VASP's mean charges of an element differed by 0.01 e in the median, and by about 0.3 e at most, in perchlorates, where our DFT code's match a calculation with all the electrons."}, "notes": ["Sites are numbered by element in the order of the structure's list, and are given only where an element's atoms differ by 0.05 e or more.", "A Bader charge is not an oxidation state: in a salt it's usually smaller, and in an alloy it also counts how the atoms share the space.", "Our own script averages the atoms' charges, and gives any maximum of the density on a bond between two like atoms of a non-metal or metalloid to those atoms.", "Electrons between the atoms, as in an electride, count as an atom's unless the density has a maximum there."], "caution": "The crystal's structure or ground state is in some doubt; see the notes after the results.", "values": {"mean_charges_e": {"Y": 1.53, "Mg": 1.58, "Ni": -0.78}, "charges_of_unlike_sites_e": {"Ni1": -0.77, "Ni2": -0.8, "Ni3": -0.75, "Ni4": -0.82}, "mean_basin_volumes_Å3": {"Y": 14.1, "Mg": 5.7, "Ni": 16.2}}, "structure": {"cell": {"a": 4.835, "c": 23.83}, "sites": [["Y", "3a", 0, 0, 0], ["Mg", "3a", 0, 0, 0.1281], ["Mg", "3a", 0, 0, 0.4974], ["Mg", "3a", 0, 0, 0.6175], ["Ni", "3a", 0, 0, 0.311], ["Ni", "3a", 0, 0, 0.8119], ["Ni", "9b", 0.1665, 0.8335, 0.397], ["Ni", "9b", 0.1681, 0.8319, 0.8936]], "relaxed_in": "r²SCAN", "starting_structure": "a calculated one from the Alexandria database"}, "ground_state": {"method": "r²SCAN", "program": "our DFT code", "energy_above_hull_meV_per_atom": 15, "magnetic_order": "none", "kind_of_order_is_decided_in_this_method": false}, "notes_on_the_results": {"notes": ["The remaining notes are on the crystal's structure and ground state.", "The magnetic order is undecided, since the lowest states are too close to rank with confidence."]}, "run_times": {"this_property": ["Our DFT code, r²SCAN single point with Bader charges (12 atoms, 500 k-points): 54 s on 4 vCPUs (AMD EPYC)."]}}